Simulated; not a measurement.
{"formula": "Mn6NiGaN2", "space_group": "Fm-3m", "property": "Bader charges", "method": {"name": "r²SCAN, with Bader's analysis of the density", "program": "our DFT code", "known_error": "In our tests on over 100 crystals, our DFT code's and VASP's mean charges of an element differed by 0.01 e in the median, and by about 0.3 e at most, in perchlorates, where our DFT code's match a calculation with all the electrons."}, "notes": ["A Bader charge is not an oxidation state: in a salt it's usually smaller, and in an alloy it also counts how the atoms share the space.", "Our own script averages the atoms' charges, and gives any maximum of the density on a bond between two like atoms of a non-metal or metalloid to those atoms.", "Electrons between the atoms, as in an electride, count as an atom's unless the density has a maximum there.", "The remaining notes are on the crystal's structure and ground state.", "r²SCAN can give a metal moments that are too large, or that the real one lacks, and can choose the wrong order.", "r²SCAN's large moments on Mn made several metals' volumes over 5% too large in our tests."], "values": {"mean_charges_e": {"Mn": 0.77, "Ni": -0.69, "Ga": -0.6, "N": -1.67}, "mean_basin_volumes_Å3": {"Mn": 11.3, "Ni": 16.5, "Ga": 18.1, "N": 9.4}}, "structure": {"cell": {"a": 7.853}, "sites": [["Mn", "24d", 0, 0.25, 0.25], ["Ni", "4a", 0, 0, 0], ["Ga", "4b", 0.5, 0.5, 0.5], ["N", "8c", 0.25, 0.25, 0.25]], "relaxed_in": "r²SCAN", "starting_structure": "a calculated one, made by putting other elements into a structure from the Materials Project or the Crystallography Open Database and relaxing it with the learned potential PET-OMat"}, "ground_state": {"method": "r²SCAN", "program": "our DFT code", "energy_above_hull_meV_per_atom": 23, "magnetic_order": "ferromagnetic"}, "run_times": {"this_property": ["Our DFT code, r²SCAN single point with Bader charges (10 atoms, 1,024 k-points, spin-polarised): 48 s on 4 vCPUs (AMD EPYC)."]}}